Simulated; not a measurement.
{"formula": "RhPd2Ag", "space_group": "P4/mmm", "property": "magnetic ground state among collinear orders", "method": {"name": "r²SCAN", "program": "dft", "known_error": "On metals with no moment on V to Ni or in an f shell in our tests, it told rightly whether a magnet has a net moment or is an antiferromagnet in 4 of 7, gave moments to 7 of 18 that have no magnetic order, and made weak magnets' moments several times too large. Its competing phases and elements may have used any of our builds. Put on one zero, their energies agreed within 0.13 meV per atom in nine of ten, but about one magnetic run in fifty ended in another state."}, "notes": ["The moments are spins alone, and a site's is that within a sphere whose radius is about 0.4 of its atom's shortest bond.", "r²SCAN can give a metal moments that are too large, or that the real one lacks, and can choose the wrong order."], "caution": "Some of these results are doubtful; see the notes after them.", "values": {"magnetic_order": "ferromagnetic", "kind_of_order_is_decided_in_this_method": true, "net_moment_μB_per_formula_unit": 1.93, "magnetisation_T": 0.37, "site_moments_μB": {"Rh": 1.27, "Pd": 0.37}, "spin_polarisation_at_fermi_level_percent": -40, "list_of_orders": [{"order": "parallel spins", "energy_meV_per_magnetic_atom": 0}, {"order": "spins opposed in none of the Rh–Rh pairs at 2.78 Å and all at 7.92 Å", "energy_meV_per_magnetic_atom": 10.7}, {"order": "spins opposed in 1/4 of the Rh–Rh pairs at 2.78 Å and none at 7.92 Å (0.9 μB on Rh)", "energy_meV_per_magnetic_atom": 95}, {"order": "spins opposed in all of the Rh–Rh pairs at 2.78 Å and none at 7.92 Å (0.6 μB on Rh)", "energy_meV_per_magnetic_atom": 114}]}, "structure": {"cell": {"a": 2.777, "c": 7.927}, "sites": [["Rh", "1a", 0, 0, 0], ["Pd", "2h", 0.5, 0.5, 0.2382], ["Ag", "1b", 0, 0, 0.5]], "relaxed_in": "r²SCAN", "starting_structure": "a calculated one from the Alexandria database"}, "ground_state": {"method": "r²SCAN", "program": "dft", "energy_above_hull_meV_per_atom": 65}, "notes_on_the_results": {"notes": ["By their coarse meshes of k-points, the list's energies can be several meV off.", "The polarisation is averaged over about 0.1 eV, and is negative since it favours the minority spin.", "This is the lowest state found from 11 collinear starts. The list's distances and energies, per Rh, are from rougher runs with fewer k-points, on the structure relaxed from parallel spins. With the two compared states relaxed and with the full k-points, the best other state lies 16.3 meV per Rh higher. The list leaves out further states, from +134 up.", "The ground state leaves out spin–orbit coupling, which is strong on Rh, and can change or remove the moments, and with them the order and any gap."]}}